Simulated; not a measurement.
{"formula": "TaSeO5", "space_group": "P1", "property": "Seebeck coefficient against doping and temperature", "of": {"carriers": "holes"}, "method": {"name": "Boltzmann equation at a constant relaxation time, on HSE06's bands with spin–orbit coupling, as our own script fitted them to its levels and r²SCAN's", "program": "The DFT code and BoltzTraP2 26.3.1", "known_error": "In our only tests with gaps over 1 eV in r²SCAN, on three oxides and TiCoSb, whose gaps reach 2.2 eV, it fell short of all 14 measured coefficients, typically by a third."}, "notes": ["BoltzTraP2 interpolated the bands from 300 k-points that symmetry leaves distinct, and misses further points near the edges by about 1 meV.", "Each mass is that of one parabolic band with as many holes and the same conductivity or Seebeck coefficient.", "The values without an axis are for grains of all orientations side by side. In so low a symmetry the axes are the conductivity's principal ones, which are found anew at each doping and temperature.", "While one sign of carrier conducts, the coefficient depends on how the relaxation time changes with energy, and not on its length. The second set of values has scattering in proportion to the density of states, which in doped crystals missed measurements by more, nearly always falling short, and sometimes had the wrong sign.", "Doping only moves the Fermi level in the static crystal's bands, which is crude at 10²¹ per cm³. Phonon drag and polarons are left out, and whether the crystal can be so doped or so heated isn't calculated.", "The remaining notes are on the crystal's structure and ground state.", "In a wide-gap oxide of Ti, V, Nb, Ta, Mo or W, the gap in r²SCAN is typically 0 to 15% below the measured edge of absorption, by our tests."], "caution": "Some of these results are doubtful; see the notes after them.", "values": {"net_doping_per_cm3": [1e+18, 1e+19, 1e+20, 1e+21], "seebeck_coefficient_microvolt_per_K": {"300 K": [728, 530, 332, 143], "600 K": [778, 580, 381, 180], "900 K": [800, 601, 403, 201]}, "seebeck_coefficient_with_scattering_by_density_of_states_microvolt_per_K": {"300 K": [661, 463, 270, 107], "600 K": [762, 564, 367, 179], "900 K": [806, 608, 410, 216]}, "seebeck_coefficient_by_axis_microvolt_per_K": {"best conducting": {"300 K": [729, 531, 333, 140], "600 K": [771, 572, 374, 171], "900 K": [787, 589, 390, 187]}, "second": {"300 K": [740, 542, 345, 160], "600 K": [801, 603, 405, 206], "900 K": [827, 628, 430, 230]}, "third": {"300 K": [707, 509, 312, 124], "600 K": [764, 566, 367, 168], "900 K": [792, 594, 395, 195]}}, "conductivity_over_relaxation_time_1e18_per_ohm_m_s": {"300 K": [0.004, 0.04, 0.39, 3.4], "600 K": [0.0027, 0.027, 0.26, 2.4], "900 K": [0.002, 0.02, 0.2, 1.8]}, "conductivity_over_relaxation_time_by_axis_1e18_per_ohm_m_s": {"best conducting": {"300 K": [0.0072, 0.072, 0.71, 6.2], "600 K": [0.0047, 0.047, 0.47, 4.2], "900 K": [0.0034, 0.034, 0.34, 3.0]}, "second": {"300 K": [0.0028, 0.028, 0.27, 2.5], "600 K": [0.0022, 0.021, 0.21, 2.0], "900 K": [0.0018, 0.018, 0.18, 1.7]}, "third": {"300 K": [0.002, 0.02, 0.19, 1.5], "600 K": [0.0012, 0.012, 0.11, 0.98], "900 K": [0.00083, 0.0083, 0.082, 0.74]}}, "fermi_level_below_the_valence_band_top_eV": {"300 K": [-0.16, -0.1, -0.04, 0.04], "600 K": [-0.37, -0.25, -0.13, 0.0], "900 K": [-0.6, -0.42, -0.24, -0.05]}, "conductivity_mass_in_electron_masses": {"300 K": [7.1, 7.1, 7.2, 8.3], "600 K": [11, 11, 11, 12], "900 K": [14, 14, 14, 15]}, "seebeck_mass_in_electron_masses": {"300 K": [6.1, 6.1, 6.1, 5.7], "600 K": [4.5, 4.5, 4.5, 4.0], "900 K": [3.6, 3.6, 3.5, 3.2]}, "highest_power_factor_over_relaxation_time_1e10_W_per_m_K2_s": {"300 K": 7.3, "600 K": 7.8, "900 K": 7.4}, "doping_at_that_power_factor_per_cm3": {"300 K": 6e+20, "600 K": 8e+20, "900 K": 1e+21}, "seebeck_coefficient_at_that_power_factor_microvolt_per_K": {"300 K": 180, "600 K": 197, "900 K": 201}, "gap_of_these_bands_eV": 4.68}, "structure": {"cell": {"a": 5.283, "b": 6.853, "c": 7.199, "alpha": 104.32, "beta": 111.78, "gamma": 104.52}, "sites": [["Ta", "1a", 0, 0, 0], ["Ta", "1a", 0.4033, 0.5065, 0.5097], ["Se", "1a", 0.4036, 0.1203, 0.7352], ["Se", "1a", 0.5758, 0.8408, 0.2468], ["O", "1a", 0.1109, 0.5727, 0.5155], ["O", "1a", 0.2239, 0.1607, 0.8874], ["O", "1a", 0.229, 0.2152, 0.2868], ["O", "1a", 0.272, 0.833, 0.0527], ["O", "1a", 0.5104, 0.3721, 0.7348], ["O", "1a", 0.4649, 0.6073, 0.276], ["O", "1a", 0.7304, 0.053, 0.4652], ["O", "1a", 0.7217, 0.1501, 0.9455], ["O", "1a", 0.7427, 0.7656, 0.7288], ["O", "1a", 0.789, 0.8129, 0.1313]], "relaxed_in": "r²SCAN", "starting_structure": "a calculated one from the Alexandria database"}, "ground_state": {"method": "r²SCAN", "program": "dft", "energy_above_hull_meV_per_atom": 88, "magnetic_order": "none"}, "notes_on_the_results": {"notes": ["The holes are so heavy that they may hop rather than move in bands, which the calculation assumes.", "The bands are r²SCAN's, corrected by a fit to HSE06's own levels at 44 k-points. Near the edges the fit misses a point that is left out of it by about 3 meV, on average.", "The bands have a gap of 4.68 eV, against a gap of 3.61 eV in r²SCAN with spin–orbit coupling.", "Within 0.3 eV of their top, the valence bands have maxima at the zone-boundary point k = (0.5, 0, −0.5) (one valley) and at the zone-boundary point k = (−0.5, 0.5, 0.5) (one valley, 0.25 eV lower). Here k is in the reciprocal axes of the conventional cell. Valleys with a barrier of under 15 meV between them count as one.", "The highest power factor is sought among the dopings of 10¹⁷ to 10²¹ per cm³ that give the coefficient the carriers' own sign, and leave the Fermi level within 0.5 eV of the gap. At 900 K it is still rising at one of those limits."]}, "run_times": {"this_property": ["r²SCAN+SOC single point with band energies, 6 runs (14 atoms, 48 k-points): from 16 s (bands at 7 k-points) to 46 s (bands at 106 k-points) on 16 vCPUs (Intel Xeon), summing to 3.1 min.", "Gaussian-process model of a hybrid's correction to the bands, 3 runs: 3 to 6 s each on 4 vCPUs (Intel Xeon), summing to 12 s.", "HSE06+SOC single point with band energies, 2 runs (14 atoms, 24 k-points, light settings): 3.0 min (bands at 18 k-points) and 3.7 min (bands at 12 k-points) on 16 vCPUs (Intel Xeon).", "BoltzTraP2, band interpolation and Boltzmann transport (14 atoms, 22 bands, 300 irreducible k-points): 13 s on 4 vCPUs (Intel Xeon).", "BoltzTraP2, band interpolation and search for valleys (14 atoms, 22 bands, 300 irreducible k-points): 5 s on 4 vCPUs (Intel Xeon).", "Together these used 2.7 vCPU-hours."]}}